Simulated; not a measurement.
{"formula": "V4Zn5", "space_group": "I4/mmm", "property": "electron–phonon coupling and superconductivity", "method": {"name": "An attempt at harmonic phonons and their coupling to the electrons by linear response in r²SCAN, without spin–orbit coupling, and then at the isotropic Eliashberg equations, with an assumed μ* of 0.13, the conventional value (arXiv:cond-mat/9604124), which we take at the phonons' root mean square energy", "program": "dft", "known_error": "In our tests on 39 superconductors it gave 0.3 to 5.5 times the measured transition temperature, and typically 1.3 times, on 20 its λ was typically 1.5 times the value inferred from experiment, and a few metals that hardly superconduct, or don't, got transitions of up to 12 K."}, "notes": ["In our test, V and two compounds of Ni got three to five times their measured transitions, and other crystals that are rich in V, Cr or Ni may too."], "caution": "Some of these results are doubtful; see the notes after them.", "structure": {"cell": {"a": 8.727, "c": 3.244}, "sites": [["V", "8i", 0.3421, 0, 0], ["Zn", "2a", 0, 0, 0], ["Zn", "8h", 0.3304, 0.3304, 0]], "relaxed_in": "r²SCAN", "starting_structure": "a calculated one from the Materials Project"}, "values": {"electron_phonon_coupling_lambda": null, "superconducting_temperature_K": null}, "ground_state": {"method": "r²SCAN", "program": "dft", "energy_above_hull_meV_per_atom": 17, "magnetic_order": "antiferromagnetic"}, "notes_on_the_results": {"notes": ["No value is given. The ground state has moments, which a run in PBEsol didn't keep, and this calculation is of the crystal without them.", "The run's numbers follow all the same. They may be far off.", "The DFT code relaxed the crystal again in r²SCAN, where its volume is 1.0% smaller and its cell's proportions change by 3%. Linear response gave its harmonic phonons and their coupling to the electrons, on a mesh that stands for a supercell 16 Å wide. The electrons' smearing of 0.4 eV, with which the phonons were calculated, can hide a weak charge-density wave. For the sums over the Fermi surface, the phonons and their coupling were interpolated onto a much denser mesh.", "Coupling: λ = 1.01, with 0.81 states per eV per atom at r²SCAN's Fermi level. The density of states is averaged over much less than 0.1 eV, and a mean over that range differs from it. The phonons that couple have a logarithmic mean of 18.4 meV and a root mean square of 23.4 meV, so λ⟨ω²⟩ = 555 meV². That product goes inversely as the mass of the atoms that move, so it weighs light atoms most, and compares the strength of scattering only between crystals of like masses. The highest phonon is 40.9 meV.", "Phonons under 23.3 meV give half of λ. By wavevector, the 31% of the zone that couples most strongly gives half. The three lowest of the 27 branches give 21%. By the atoms that move, V gives 0.51 and Zn gives 0.50.", "Transition: the isotropic Eliashberg equations give 12.9 K with an assumed repulsion of μ* = 0.13 at the phonons' root mean square energy, 15.6 K with 0.10 and 10.4 K with 0.16. McMillan's formula gives 13.0 K, and Allen and Dynes's 13.8 K.", "The anisotropic equations, which let the gap vary over the Fermi surface as it can in a clean crystal, and follow the density of states away from the Fermi level, give 19.9 K. At a quarter of that temperature, the middle 90% of the states at the Fermi level have gaps of 1.77 to 4.20 meV, a spread of 77% of their mean.", "The coupling makes the electrons 1 + λ = 2.01 times as heavy, and with that their heat capacity over the temperature is γ = 34.65 mJ/(mol K²) per formula unit. The bands alone give a plasma energy of E = 4.0 eV and a Fermi speed of v = 0.32 × 10⁶ m/s, in the mean over directions. Without defects, the London penetration depth is then ħc√(1 + λ)/E = 71 nm. Mitrović's fit gives a superconducting gap of Δ = 2.14 meV for the isotropic transition, and so a coherence length of ħv/(πΔ(1 + λ)) = 15.4 nm.", "With an eighth of the points on the mesh for the Fermi surface, λ comes out within 1%, and the transition within 0.1 K. The full mesh's density of states is within 3% of the converged one. The phonons' own mesh wasn't refined.", "The Fermi level lies on a narrow peak, where the density of states is 28% above its mean over about 0.2 eV either way. The smeared phonons don't feel that peak, and scattering would wash it out, so λ may be too high. Spin fluctuations are left out, and if they are strong here they would lower the transition, or remove it.", "The remaining notes are on the crystal's structure and ground state.", "DFT often gives a metal weak moments that the real one lacks, so this one's may not be real."]}, "run_times": {"this_property": ["r²SCAN single point, 2 runs (9 atoms): 6 s (81 k-points) and 16 s (768 k-points) on 4 vCPUs (AMD EPYC).", "r²SCAN relaxation (9 atoms, 375 k-points, 7 steps): 17 s on 4 vCPUs (AMD EPYC).", "r²SCAN DFPT electron–phonon coupling with its ground state, Boltzmann resistivity and Eliashberg equations (9 atoms, 192 k-points, 24-point q-mesh, 5,184-point fine k- and q-mesh): 15 min on 60 vCPUs (Intel Xeon).", "Together these used 15 vCPU-hours."]}}